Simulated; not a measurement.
{"formula": "Zn5TeSe4", "space_group": "I-4m2", "property": "Seebeck coefficient against doping and temperature", "of": {"carriers": "holes"}, "method": {"name": "Boltzmann equation at a constant relaxation time, on HSE06's bands with spin–orbit coupling, as our own script fitted them to its levels and r²SCAN's", "program": "The DFT code and BoltzTraP2 26.3.1", "known_error": "In our only tests with gaps over 1 eV in r²SCAN, on three oxides and TiCoSb, whose gaps reach 2.2 eV, it fell short of all 14 measured coefficients, typically by a third. Our checks add no k-points between the lines that a note describes, so a value can occasionally be off by several times what they show, above all where many bands cross near an edge, as in a supercell."}, "notes": ["Each mass is that of one parabolic band with as many holes and the same conductivity or Seebeck coefficient.", "The values without an axis are for grains of all orientations side by side.", "While one sign of carrier conducts, the coefficient depends on how the relaxation time changes with energy, and not on its length. The second set of values has scattering in proportion to the density of states, which in doped crystals missed measurements by more, nearly always falling short, and sometimes had the wrong sign.", "Doping only moves the Fermi level in the static crystal's bands, which is crude at 10²¹ per cm³. Phonon drag and polarons are left out, and whether the crystal can be so doped or so heated isn't calculated.", "The remaining notes are on the crystal's structure and ground state.", "The gap in r²SCAN is typically 20 to 30% too narrow, by our tests.", "With spin–orbit coupling a gap in r²SCAN is usually too narrow, so it needn't be nearer the real one than the gap without."], "caution": "Some of these results are doubtful; see the notes after them.", "values": {"net_doping_per_cm3": [1e+18, 1e+19, 1e+20, 1e+21], "seebeck_coefficient_microvolt_per_K": {"300 K": [414, 230, 105, 67], "600 K": [571, 378, 215, 103], "900 K": [666, 470, 286, 125]}, "seebeck_coefficient_with_scattering_by_density_of_states_microvolt_per_K": {"300 K": [326, 142, 32, 46], "600 K": [450, 257, 101, 81], "900 K": [540, 345, 174, 102]}, "seebeck_coefficient_by_axis_microvolt_per_K": {"a": {"300 K": [418, 234, 108, 67], "600 K": [575, 381, 217, 103], "900 K": [668, 471, 286, 125]}, "c": {"300 K": [372, 179, 14, 69], "600 K": [491, 298, 153, 104], "900 K": [612, 417, 252, 131]}}, "conductivity_over_relaxation_time_1e18_per_ohm_m_s": {"300 K": [0.051, 0.47, 3.3, 32], "600 K": [0.036, 0.35, 3.2, 32], "900 K": [0.033, 0.32, 3.1, 31]}, "conductivity_over_relaxation_time_by_axis_1e18_per_ohm_m_s": {"a": {"300 K": [0.071, 0.66, 4.8, 46], "600 K": [0.052, 0.51, 4.6, 46], "900 K": [0.047, 0.47, 4.6, 46]}, "c": {"300 K": [0.012, 0.1, 0.33, 2.6], "600 K": [0.0049, 0.046, 0.29, 2.4], "900 K": [0.0032, 0.031, 0.26, 2.4]}}, "undoped_seebeck_coefficient_microvolt_per_K": {"900 K": -728}, "undoped_seebeck_coefficient_with_scattering_by_density_of_states_microvolt_per_K": {"900 K": -1035}, "undoped_seebeck_coefficient_by_axis_microvolt_per_K": {"a": {"900 K": -585}, "c": {"900 K": -1076}}, "undoped_conductivity_over_relaxation_time_1e18_per_ohm_m_s": {"900 K": 4e-05}, "undoped_conductivity_over_relaxation_time_by_axis_1e18_per_ohm_m_s": {"a": {"900 K": 4.3e-05}, "c": {"900 K": 3.5e-05}}, "undoped_carriers_of_each_sign_per_cm3": {"900 K": 190000000000000.0}, "fermi_level_below_the_valence_band_top_eV": {"300 K": [-0.06, 0.01, 0.1, 0.3], "600 K": [-0.19, -0.07, 0.07, 0.29], "900 K": [-0.36, -0.18, 0.01, 0.28]}, "conductivity_mass_in_electron_masses": {"300 K": [0.55, 0.6, 0.85, 0.89], "600 K": [0.78, 0.8, 0.89, 0.89], "900 K": [0.87, 0.87, 0.9, 0.9]}, "seebeck_mass_in_electron_masses": {"300 K": [0.54, 0.58, 0.82, 2.3], "600 K": [0.91, 0.94, 1.2, 1.9], "900 K": [1.3, 1.3, 1.4, 1.6]}, "highest_power_factor_over_relaxation_time_1e10_W_per_m_K2_s": {"300 K": 14, "600 K": 34, "900 K": 50}, "doping_at_that_power_factor_per_cm3": {"300 K": 1e+21, "600 K": 9e+20, "900 K": 8e+20}, "seebeck_coefficient_at_that_power_factor_microvolt_per_K": {"300 K": 67, "600 K": 113, "900 K": 145}, "with_a_coefficient_of_at_least_100_microvolt_per_K": {"highest_power_factor_over_relaxation_time_1e10_W_per_m_K2_s": {"300 K": 3.8}, "doping_at_that_power_factor_per_cm3": {"300 K": 1e+20}, "seebeck_coefficient_at_that_power_factor_microvolt_per_K": {"300 K": 101}}, "gap_of_these_bands_eV": 1.84}, "structure": {"cell": {"a": 4.078, "c": 28.681}, "sites": [["Zn", "2a", 0, 0, 0], ["Zn", "4e", 0, 0, 0.1937], ["Zn", "4e", 0, 0, 0.4033], ["Te", "2c", 0, 0.5, 0.25], ["Se", "4f", 0, 0.5, 0.0483], ["Se", "4f", 0, 0.5, 0.6451]], "relaxed_in": "r²SCAN", "starting_structure": "a calculated one from the Materials Project"}, "ground_state": {"method": "r²SCAN", "program": "dft", "energy_above_hull_meV_per_atom": 15, "magnetic_order": "none"}, "notes_on_the_results": {"notes": ["The bands are r²SCAN's, corrected by a fit to HSE06's own levels at 36 k-points. Near the edges the fit misses a point that is left out of it by about 1 meV, on average.", "The bands have a gap of 1.84 eV, against a gap of 1.37 eV in r²SCAN with spin–orbit coupling.", "The sums count the calculated bands' states within 1.2 eV of the band edges, with BoltzTraP2's limit on the Fermi function's argument (fd._FD_XMAX) set to 60. For the second set, our script finds the mean squared velocity at each energy in bins of 0.005 meV, on up to eight randomly shifted k-meshes.", "BoltzTraP2 interpolated the bands from 199 k-points that symmetry leaves distinct, and misses further points near the edges by about 1 meV. The crystal's lattice planes lie up to 14.3 Å apart, so each k-point near a band edge was put on a line of 12 across the zone, at right angles to those planes. As a check, the sums were repeated with lines of half as many, and with a Fourier series that is smoother from one line to the next, each time with other random shifts. That changes the given tables of Seebeck coefficients and conductivities by 2% or less, with a coefficient's size taken as at least 86 μV/K and at most 500.", "The undoped values hang on the gap, and the coefficient above all on the assumption that electrons and holes have the same relaxation time. At 900 K they hold only for a perfect crystal, since a real one's defects can outnumber so few carriers. At 300 and 600 K so few carriers cross the gap that they aren't given.", "The highest power factor is sought among the dopings of 10¹⁷ to 10²¹ per cm³ that give the coefficient the carriers' own sign, and leave the Fermi level within 0.5 eV of the gap. At 300 K it is still rising at one of those limits. At 300 K its coefficient is under 100 μV/K in size, so the carriers' own conduction of heat would leave a poor thermoelectric."]}, "run_times": {"this_property": ["r²SCAN+SOC single point with band energies, 4 runs (10 atoms, 49 k-points): from 16 s (bands at 13 k-points) to 67 s (bands at 106 k-points) on 16 vCPUs, summing to 2.7 min.", "r²SCAN+SOC single point with band energies, 2 runs (10 atoms, 49 k-points): 35 s (bands at 6 k-points) and 36 s (bands at 7 k-points) on 4 vCPUs (AMD EPYC).", "Gaussian-process model of a hybrid's correction to the bands, 3 runs: 1 to 2 s each on 4 vCPUs (AMD EPYC), summing to 4 s.", "HSE06+SOC single point with band energies, 3 runs (10 atoms, 25 k-points, light settings): from 3.9 min (bands at 9 k-points) to 4.9 min (bands at 12 k-points) on 16 vCPUs (AMD EPYC), summing to 14 min.", "BoltzTraP2, band interpolation and Boltzmann transport, 3 runs (10 atoms, 14 bands): from 16 s (127 irreducible k-points) to 18 s (199 irreducible k-points) on 4 vCPUs (AMD EPYC), summing to 50 s.", "Together these used 4.5 vCPU-hours."]}}